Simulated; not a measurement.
{"step": "Al(CH3)2Br* → Al(CH3)2* + Br*", "face": "D0₂₃-ZrAl₃(110)", "about": "Part of a network of reactions for the thermal atomic layer deposition of ZrAl3 on itself. The slab was cut from the crystal at rev-vdW-DF2's lattice (a = 4.007, c = 17.296 Å), and is 8.6 Å thick, with its lowest 57% of atoms held and Al outermost. In rev-vdW-DF2 it had the lowest surface energy of 26 endings of 5 low-index faces that aren't polar, each in its smallest cell, at chemical potentials midway between those of the film's equilibria with its two neighbouring solids. In rev-vdW-DF2's tests of this slab with Cl, CO and an adatom, a finer k-mesh than the energies' moved an energy of adsorption by up to 0.03 eV (1.9%), a wider cell (where the site was the same) by 0.01 eV (0.7%), and more held layers by 0.05 eV (3.6%), where the percentages are of those energies' mean size. The film is taken to be this form of the crystal, though it may grow in another, or be amorphous.", "method": "Plane-wave PAW DFT in our DFT code. rev-vdW-DF2 made the structures and vibrations, from starts that learned potentials proposed, and r²SCAN+rVV10, optB88-vdW and RPBE are single points on those structures. optB88-vdW is close kin to rev-vdW-DF2, so their agreement shows little, and RPBE has no dispersion, so it binds large fragments too weakly. A star marks what is adsorbed. Each fragment is alone in its cell on a clean face, where a film that grows is crowded and rough. Energies are electronic, with no zero-point energy unless they say so. The slab is Al66Zr18, with its lowest 48 atoms held, in a cell of 1.47 nm² by 25 Å, with a dipole correction. Its k-mesh is 2×2 shifted for structures and 3×3 shifted for energies, which are extrapolated from a Gaussian smearing of 0.2 eV. Each energy had a search for lower electronic states. rev-vdW-DF2's also tested for a magnet, and the other methods have spin only where it found one. Wavenumbers are with the slab held still, so by the reduced mass the stretch of a bond to one of its atoms is too low, by up to about half where that atom is much the lighter. Reactants and products are each at their lowest found, and apart, from runs that aren't among those timed here. Free molecules and solids were relaxed in rev-vdW-DF2 too, in cells and meshes of their own, and each method has one cutoff for them and the slab. Atoms count as bonded within 1.22 times the sum of their covalent radii plus 0.1 Å, and hollows of different stacking aren't told apart.", "search": "The learned potential PET-MAD began 18 scans and 40 guesses with the bonds half made, and refined the lowest, which it also tried at 24 other places. Another learned potential climbed from 32 copies of the lowest tops. DFT tried 2 of the lowest paths, and a lower one may exist. Moves between sites and conformers are taken to be faster than the step. One calculator jumped between all these structures, which is the likely cause of any warning on its trajectory's energy.", "known_errors": ["Against 15 barriers of small molecules on Ru, Rh, Ir and NiAl, derived from measurements (three are those of functionals that match molecular beams, one of them RPBE), the mean absolute error was 0.41 eV (46% of the mean size) in rev-vdW-DF2, 0.50 (55%) in r²SCAN+rVV10, 0.35 (39%) in optB88-vdW and 0.16 (18%) in RPBE. On average rev-vdW-DF2 put the 7 from the gas 0.56 eV (77%) too low, the 5 splittings on the surface 0.29 eV (31%) too low and the 3 recombinations 0.28 eV (22%) too high. In rev-vdW-DF2, 29 differences between them of over 0.2 eV (0.87 on average) were 58% off, and 86% had the right sign. So rev-vdW-DF2 missed our pass mark (0.2 eV and 25%, with differences under 50% off and 85% right in sign). RPBE met it. Trends between faces are barely tested. No measured case had a halogen, a precursor or a large ligand, or was on Mo or a silicide.", "In all 26 whole reactions that were checked against tabulated enthalpies (of metal halides, carbonyls and RuO₄), all four methods put the way from the gaseous precursor to the film too far uphill, by a mean 1.6 to 1.9 eV a molecule (47% to 57% of the mean size). Their spread doesn't show this error, and how it's shared among the steps is unknown.", "A random 162 steps were searched again on PET-MAD alone, about three times as hard and from another seed. In rev-vdW-DF2 its top was over 0.1 eV lower (about 14% of a typical barrier) in 24, and that much higher in 11. Only 10 of the lower ones were converged saddles that lead to the products, and those were at most 0.5 eV lower.", "As a test of the program alone, VASP made r²SCAN+rVV10 single points on the same structures for 1099 steps of smaller fragments without spin. Its barriers differed from our DFT code's by a mean 0.004 eV (0.6% of their mean size), and by at most 0.03."], "outcome": "The top is a saddle that was converged on DFT's forces, with a negative curvature along its mode. DFT relaxations from its two sides gave the structures before and after it. Those could stop at 0.05 eV/Å, so either may be a shelf and no true minimum.", "top_above_the_reactants_eV": {"rev-vdW-DF2": 0.04, "r²SCAN+rVV10": 0.05, "optB88-vdW": 0.04, "RPBE": 0.03, "range": "0.02 eV, of values near zero (0.01 eV without RPBE)"}, "top_above_the_free_molecule_eV": {"rev-vdW-DF2": -1.48, "r²SCAN+rVV10": -1.62, "optB88-vdW": -1.44, "RPBE": -0.61, "range": "1.01 eV, 78% of their mean size (0.18 eV without RPBE)", "signs": "agree"}, "reaction_energy_eV": {"rev-vdW-DF2": -0.03, "r²SCAN+rVV10": -0.02, "optB88-vdW": -0.01, "RPBE": -0.12, "range": "0.11 eV, of values near zero (0.02 eV without RPBE)", "signs": "too near zero to tell"}, "rates": {"about": "By transition-state theory, at kT/h over the highest in free energy of the top and the two sides, with no tunnelling, diffusion or count of equivalent paths. Where two fragments meet, a constant is per site, and is to be multiplied by both coverages. The adsorbate's atoms vibrate harmonically on a rigid slab, with imaginary modes and those under 50 cm⁻¹ raised to that, which understates the entropy of what is loosely bound.", "°C": [200, 300, 400], "forward": {"rev-vdW-DF2_zero_point_change_to_the_top_eV": 0.0, "rev-vdW-DF2_prefactor_over_the_top_at_300_°C_per_s": "2.0e+12", "log10_rate_constant_per_s": {"rev-vdW-DF2": [12.0, 12.0, 12.1], "r²SCAN+rVV10": [11.8, 11.9, 11.9], "optB88-vdW": [11.9, 12.0, 12.0], "RPBE": [12.1, 12.1, 12.2], "range": [0.3, 0.2, 0.3], "range_without_RPBE": [0.2, 0.1, 0.2]}}, "backward": {"rev-vdW-DF2_zero_point_change_to_the_top_eV": 0.0, "rev-vdW-DF2_prefactor_over_the_top_at_300_°C_per_s": "8.2e+11", "log10_rate_constant_per_s": {"rev-vdW-DF2": [11.2, 11.3, 11.4], "r²SCAN+rVV10": [11.1, 11.3, 11.4], "optB88-vdW": [11.4, 11.4, 11.5], "RPBE": [10.3, 10.6, 10.8], "range": [1.1, 0.8, 0.7], "range_without_RPBE": [0.3, 0.1, 0.1]}}, "from_the_gas": {"about": "Of an ideal gas that is trapped at every collision, and then either leaves or takes this step, on 15 sites a nm².", "collisions_per_site_and_s_at_10_Pa": [6900.0, 6300.0, 5800.0], "log10_chance_per_collision": {"rev-vdW-DF2": [0.0, 0.0, 0.0], "r²SCAN+rVV10": [0.0, 0.0, 0.0], "optB88-vdW": [0.0, 0.0, 0.0], "RPBE": [-0.2, -0.7, -1.3], "range": [0.2, 0.7, 1.3], "range_without_RPBE": [0.0, 0.0, 0.0]}}}, "in_rev-vdW-DF2": {"apart": {"Al(CH3)2Br*": "Al to 3 Al and 1 Zr; Br to 1 Al; C to 1 Al", "Al(CH3)2*": "Al to 3 Al and 1 Zr; C to 1 Al", "Br*": "Br to 2 Al"}, "along_the_path": {"before": {"eV_against_the_top_on_the_structures_mesh": -0.02, "parting_Al1–Br2_Å": 2.65, "bonded": "Al to 3 Al and 1 Zr; Br to 1 Al; C to 1 Al"}, "top": {"eV_against_the_top_on_the_structures_mesh": 0.0, "parting_Al1–Br2_Å": 2.99, "bonded": "Al to 3 Al and 1 Zr; Br to 1 Al; C to 1 Al"}, "after": {"eV_against_the_top_on_the_structures_mesh": -0.11, "parting_Al1–Br2_Å": 3.75, "bonded": "Al to 3 Al and 1 Zr; Br to 2 Al; C to 1 Al"}}, "at_the_top": {"bonds_to_the_slab_Å": {"Al1–Al(s)": [2.67, 2.96, 3.02], "Al1–Zr(s)": [2.83], "Br2–Al(s)": [2.46], "C7–Al(s)": [2.18]}, "own_bonds_Å": {"Al1–Br2": 2.99, "Al1–C3": 1.97, "Al1–C7": 2.24}, "bader_charge_e": -1.14, "bader_charges_e": {"Al1": 1.18, "Br2": -0.78, "C3": -0.7, "C7": -0.91}, "work_function_eV": {"clean": 4.21, "with_it": 4.29}, "d_band_centre_of_the_bonded_atoms_when_clean_eV": 1.24, "largest_move_of_a_slab_atom_Å": 0.21, "wavenumbers_cm-1": "33i 41 81 95 113 121 138 152 164 179 198 262 375 517 604 624 640 663 1174 1187 1381 1387 1392 1397 2905 2921 2961 2988 2996 3009", "structure_Å": "Al1 0.00 0.00 1.31; Br2 0.13 -2.79 2.37; C3 0.94 0.65 2.91; H4 1.98 0.27 2.94; H5 1.00 1.75 2.91; H6 0.45 0.34 3.84; C7 -2.08 0.34 2.07; H8 -1.78 1.23 2.64; H9 -3.18 0.41 1.99; H10 -1.92 -0.56 2.69; Zr(s) 0.42 -0.09 -1.49; Al(s) 0.95 -2.51 0.06; Al(s) -2.23 0.44 -0.10; Al(s) -0.15 2.52 -0.36"}}, "notes": ["No barrier was sought between the gas and its adsorbed state."], "run_times": ["a search for a fragment's poses with the learned potential PET-MAD (94 atoms): 853 s on 16 vCPUs (Intel Xeon).", "a search for a step's saddles with the learned potential PET-MAD (94 atoms): 1,267 s on 16 vCPUs (Intel Xeon).", "rev-vdW-DF2 search for a saddle and its ends in our DFT code, with the learned potential PET-MAD choosing the steps, 2 runs (94 atoms): 474 to 517 s each on 16 vCPUs (AMD EPYC, Intel Xeon).", "rev-vdW-DF2 relaxation of a slab in our DFT code (84 atoms): 34 s on 16 vCPUs (Intel Xeon).", "rev-vdW-DF2 single point on a slab in our DFT code, with a search for lower electronic states, 3 runs (84 to 94 atoms): 63 to 272 s each on 16 vCPUs (AMD EPYC, Intel Xeon).", "r²SCAN+rVV10 single point on a slab in our DFT code, with a search for lower electronic states, 2 runs (84 to 94 atoms): 99 to 124 s each on 16 vCPUs (AMD EPYC).", "optB88-vdW single point on a slab in our DFT code, with a search for lower electronic states, 2 runs (84 to 94 atoms): 56 to 63 s each on 16 vCPUs (AMD EPYC).", "RPBE single point on a slab in our DFT code, with a search for lower electronic states, 2 runs (84 to 94 atoms): 31 to 112 s each on 16 vCPUs (AMD EPYC, Intel Xeon).", "searches for saddles and their ends with a learned potential, and not DFT (94 atoms): 6 s on one shared H100.", "rev-vdW-DF2 force constants of an adsorbate by finite differences in our DFT code, 2 runs (94 atoms): 401 to 542 s each on 16 vCPUs (AMD EPYC, Intel Xeon)."]}